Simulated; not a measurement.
{"formula": "MgSeF6", "space_group": "P2_1/c", "property": "infrared spectrum", "method": {"name": "r²SCAN, from the harmonic vibrations at Γ and the Born charges", "program": "dft", "known_error": "In our tests of r²SCAN on 200 measured infrared and Raman lines of 41 crystals, half of the frequencies were within 1.6% and nine in ten within 7%, soft ones worst, but no intensity was compared with a measurement."}, "notes": ["By symmetry, the optical modes are 9Ag + 9Bg, seen in Raman spectra alone; and 14Au + 13Bu, seen in infrared spectra alone.", "Only a few kinds of bond are examined in naming a mode's motion, so it may also stretch others.", "The lines are at their harmonic, transverse frequencies. Stability away from Γ wasn't calculated. Intensities are areas, averaged over directions and for a mole of the formula as it's written. A relative one has the largest as 100, and is null where symmetry forbids the line. Brackets give the direction of the field that is absorbed. Only the main shares of the kinetic energy are given.", "The remaining notes are on the crystal's structure and ground state.", "The gap of a halide in r²SCAN is typically 25 to 35% too narrow, by our tests."], "caution": "Some of these results are doubtful; see the notes after them.", "values": {"infrared_active_lines": 27, "strongest_line_cm-1": 323, "its_intensity_km_per_mol": 1028, "total_intensity_km_per_mol": 3896, "highest_polar_longitudinal_frequency_cm-1": 602, "lines": [{"frequency_cm-1": 49, "symmetry": "Au (∥ b)", "relative_intensity": 0, "raman_active": false, "kinetic_energy": "F 89%"}, {"frequency_cm-1": 63, "symmetry": "Bu (⊥ b)", "relative_intensity": 0, "raman_active": false, "kinetic_energy": "F 50%, Se 39%"}, {"frequency_cm-1": 70, "symmetry": "Au (∥ b)", "relative_intensity": 0, "raman_active": false, "kinetic_energy": "F 57%, Se 38%"}, {"frequency_cm-1": 101, "symmetry": "Ag", "relative_intensity": null, "raman_active": true, "kinetic_energy": "F 100%"}, {"frequency_cm-1": 106, "symmetry": "Bg", "relative_intensity": null, "raman_active": true, "kinetic_energy": "F 100%"}, {"frequency_cm-1": 106, "symmetry": "Au (∥ b)", "relative_intensity": 0, "raman_active": false, "kinetic_energy": "F 79%, Se 20%"}, {"frequency_cm-1": 116, "symmetry": "Bg", "relative_intensity": null, "raman_active": true, "kinetic_energy": "F 100%"}, {"frequency_cm-1": 118, "symmetry": "Au (∥ b)", "relative_intensity": 0, "raman_active": false, "kinetic_energy": "Se 39%, F 36%, Mg 25%"}, {"frequency_cm-1": 121, "symmetry": "Bu (⊥ b)", "relative_intensity": 0, "raman_active": false, "kinetic_energy": "F 100%"}, {"frequency_cm-1": 140, "symmetry": "Au (∥ b)", "relative_intensity": 5, "raman_active": false, "kinetic_energy": "F 97%"}, {"frequency_cm-1": 145, "symmetry": "Bu (⊥ b)", "relative_intensity": 5, "raman_active": false, "kinetic_energy": "F 94%"}, {"frequency_cm-1": 146, "symmetry": "Ag", "relative_intensity": null, "raman_active": true, "kinetic_energy": "F 100%"}, {"frequency_cm-1": 151, "symmetry": "Au (∥ b)", "relative_intensity": 0, "raman_active": false, "kinetic_energy": "F 96%"}, {"frequency_cm-1": 171, "symmetry": "Bu (⊥ b)", "relative_intensity": 0, "raman_active": false, "kinetic_energy": "F 90%"}, {"frequency_cm-1": 175, "symmetry": "Ag", "relative_intensity": null, "raman_active": true, "kinetic_energy": "F 100%"}, {"frequency_cm-1": 181, "symmetry": "Bg", "relative_intensity": null, "raman_active": true, "kinetic_energy": "F 100%"}, {"frequency_cm-1": 182, "symmetry": "Au (∥ b)", "relative_intensity": 3, "raman_active": false, "kinetic_energy": "F 72%, Se 15%"}, {"frequency_cm-1": 190, "symmetry": "Bu (⊥ b)", "relative_intensity": 1, "raman_active": false, "kinetic_energy": "F 76%, Mg 19%"}, {"frequency_cm-1": 192, "symmetry": "Ag", "relative_intensity": null, "raman_active": true, "kinetic_energy": "F 100%"}, {"frequency_cm-1": 202, "symmetry": "Au (∥ b)", "relative_intensity": 10, "raman_active": false, "kinetic_energy": "F 74%, Mg 16%"}, {"frequency_cm-1": 203, "symmetry": "Bu (⊥ b)", "relative_intensity": 11, "raman_active": false, "kinetic_energy": "F 71%, Mg 18%"}, {"frequency_cm-1": 205, "symmetry": "Bu (⊥ b)", "relative_intensity": 9, "raman_active": false, "kinetic_energy": "F 71%, Mg 17%"}, {"frequency_cm-1": 220, "symmetry": "Bg", "relative_intensity": null, "raman_active": true, "kinetic_energy": "F 100%"}, {"frequency_cm-1": 246, "symmetry": "Bg", "relative_intensity": null, "raman_active": true, "kinetic_energy": "F 100%"}, {"frequency_cm-1": 261, "symmetry": "Ag", "relative_intensity": null, "raman_active": true, "kinetic_energy": "F 100%"}, {"frequency_cm-1": 265, "symmetry": "Ag", "relative_intensity": null, "raman_active": true, "kinetic_energy": "F 100%"}, {"frequency_cm-1": 272, "symmetry": "Bg", "relative_intensity": null, "raman_active": true, "kinetic_energy": "F 100%"}, {"frequency_cm-1": 317, "symmetry": "Bu (⊥ b)", "relative_intensity": 94, "raman_active": false, "kinetic_energy": "F 63%, Mg 21%, Se 16%", "motion": "stretches Mg–F and Se–F"}, {"frequency_cm-1": 323, "symmetry": "Bu (⊥ b)", "relative_intensity": 100, "raman_active": false, "kinetic_energy": "F 63%, Se 19%, Mg 17%", "motion": "stretches Mg–F and Se–F"}, {"frequency_cm-1": 329, "symmetry": "Au (∥ b)", "relative_intensity": 67, "raman_active": false, "kinetic_energy": "F 60%, Mg 26%", "motion": "stretches Mg–F and Se–F"}, {"frequency_cm-1": 332, "symmetry": "Au (∥ b)", "relative_intensity": 30, "raman_active": false, "kinetic_energy": "F 55%, Mg 36%", "motion": "stretches Mg–F"}, {"frequency_cm-1": 345, "symmetry": "Au (∥ b)", "relative_intensity": 8, "raman_active": false, "kinetic_energy": "F 52%, Mg 46%", "motion": "stretches Mg–F"}, {"frequency_cm-1": 347, "symmetry": "Bu (⊥ b)", "relative_intensity": 2, "raman_active": false, "kinetic_energy": "F 61%, Mg 36%", "motion": "stretches Mg–F"}, {"frequency_cm-1": 382, "symmetry": "Bu (⊥ b)", "relative_intensity": 14, "raman_active": false, "kinetic_energy": "Mg 50%, Se 35%, F 16%"}, {"frequency_cm-1": 384, "symmetry": "Bu (⊥ b)", "relative_intensity": 11, "raman_active": false, "kinetic_energy": "Mg 53%, Se 31%, F 16%", "motion": "stretches Mg–F"}, {"frequency_cm-1": 386, "symmetry": "Au (∥ b)", "relative_intensity": 0, "raman_active": false, "kinetic_energy": "Mg 56%, Se 34%"}, {"frequency_cm-1": 406, "symmetry": "Ag", "relative_intensity": null, "raman_active": true, "kinetic_energy": "F 100%", "motion": "stretches Se–F"}, {"frequency_cm-1": 410, "symmetry": "Ag", "relative_intensity": null, "raman_active": true, "kinetic_energy": "F 100%", "motion": "stretches Se–F"}, {"frequency_cm-1": 411, "symmetry": "Bg", "relative_intensity": null, "raman_active": true, "kinetic_energy": "F 100%", "motion": "stretches Se–F"}, {"frequency_cm-1": 418, "symmetry": "Bu (⊥ b)", "relative_intensity": 2, "raman_active": false, "kinetic_energy": "Se 41%, Mg 34%, F 25%", "motion": "stretches Se–F"}, {"frequency_cm-1": 422, "symmetry": "Au (∥ b)", "relative_intensity": 4, "raman_active": false, "kinetic_energy": "Se 39%, F 31%, Mg 30%", "motion": "stretches Se–F"}, {"frequency_cm-1": 480, "symmetry": "Au (∥ b)", "relative_intensity": 0, "raman_active": false, "kinetic_energy": "F 40%, Se 39%, Mg 21%", "motion": "stretches Se–F"}, {"frequency_cm-1": 499, "symmetry": "Bg", "relative_intensity": null, "raman_active": true, "kinetic_energy": "F 100%", "motion": "stretches Se–F and Mg–F"}, {"frequency_cm-1": 583, "symmetry": "Bg", "relative_intensity": null, "raman_active": true, "kinetic_energy": "F 100%", "motion": "stretches Se–F"}, {"frequency_cm-1": 595, "symmetry": "Ag", "relative_intensity": null, "raman_active": true, "kinetic_energy": "F 100%", "motion": "stretches Se–F"}]}, "structure": {"cell": {"a": 5.186, "b": 5.427, "c": 9.134, "beta": 124.51}, "sites": [["Mg", "2a", 0, 0, 0], ["Se", "2d", 0.5, 0, 0.5], ["F", "4e", 0.1425, 0.1945, 0.4463], ["F", "4e", 0.2575, 0.7012, 0.4465], ["F", "4e", 0.3622, 0.0225, 0.2536]], "relaxed_in": "r²SCAN", "starting_structure": "a calculated one from the Alexandria database"}, "ground_state": {"method": "r²SCAN", "program": "dft", "energy_above_hull_meV_per_atom": 129, "magnetic_order": "none"}, "notes_on_the_results": {"notes": ["The second strongest line, at 317 cm⁻¹, is 94% as strong as the strongest, so a small error could make them change places.", "The Born charges, as means over directions and each element's atoms, are 2.54 for Mg, 4.69 for Se and −1.21 for F. A line's dipole needn't follow from the mean Born charges, since their principal values run from −2.64 to −0.47 for F."]}, "run_times": {"this_property": ["r²SCAN DFPT Γ-point phonons, permittivity and Born charges with their ground state (16 atoms, 48 k-points, further k-points of its own for the field's response): 26 s on 16 vCPUs (AMD EPYC)."]}}